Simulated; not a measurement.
{"series": "Core-level shifts of the host's atoms around a guest on a site of P next to O on a site of P in zinc-blende GaP", "what_changes": "the guest and the charge, and with them at times the shape or the kind of site", "about": "These values are gathered from the members' own records, and the series may have further members that aren't given here. A pair of members is compared in the methods that have both. The methods disagree on it if two put it in opposite orders, each by more than any stated margin, and it's otherwise too close to tell if one is within that margin. Signs are counted likewise. A percentage is null where the mean size is within the margin. Agreement between methods doesn't show that they're right.", "quantities": [{"quantity": "the Ga 2p shift of the defect's own Ga, or else of the one whose bonds it changes most, or if our count of bonds finds none, of the one within 5.5 Å that has the largest initial-state shift, against its own site in the perfect crystal (or, if it's on none, the mean of the sites), in eV", "methods_and_checks": ["Each is a ΔSCF shift in VASP, with a whole core hole, on r²SCAN's structure in a cell of 216 sites, and is positive for a higher binding energy. A small v is a vacancy. This method missed its lab check: r²SCAN's shifts of hosts' atoms were a mean 56% off those measured for the same bonds at surfaces, at interfaces and in films, mostly too large at charged defects and too small at neutral ones, and its shifts of guests were 89% off. That of Si–H in silicon had the wrong sign, and no metal's line was checked. With one k-point, atoms that should be alike beside a deep defect in silicon can differ in their places and shifts, and the most shifted of them is the one given. This host has shown the same error."], "members": [{"member": "N_P–O_P(+1)", "note": "The Ga is on or near a site of its own, 2.0 Å from the nearest part of the defect, and has 1 N at 1.96 Å and 2 P at 2.34 Å.", "r²SCAN": 1.18, "HSE06": 1.29, "PBEsol": 1.06}, {"member": "N_P–O_P(-1)", "note": "The Ga is on or near a site of its own, 2.0 Å from the nearest part of the defect, and has 1 O at 2.02 Å, 2 P at 2.43 to 2.46 Å and 1 Ga at 2.62 Å.", "r²SCAN": -0.39, "HSE06": -0.35, "PBEsol": -0.38}, {"member": "O_P–O_P(+2)", "note": "The Ga is on or near a site of its own, 2.0 Å from the nearest part of the defect, and has 2 O at 1.98 Å and 2 P at 2.43 Å. r²SCAN gives the Ga with one O at GaAs's neutral interstitial O a 2p shift of −0.21 eV, but the 3d shifts measured at oxidised GaAs have the other sign, at +0.45 and +1.0 eV (Landgren 1984, 10.1116/1.582823). That isn't in the lab check's score, as the number of O on those Ga is unsure.", "r²SCAN": 1.29, "HSE06": 1.35, "PBEsol": 1.17}, {"member": "O_P–O_P(-2)", "note": "The Ga is on or near a site of its own, 2.0 Å from the nearest part of the defect, and has 2 O at 1.97 to 1.99 Å and 2 P at 2.40 to 2.43 Å. r²SCAN gives the Ga with one O at GaAs's neutral interstitial O a 2p shift of −0.21 eV, but the 3d shifts measured at oxidised GaAs have the other sign, at +0.45 and +1.0 eV (Landgren 1984, 10.1116/1.582823). That isn't in the lab check's score, as the number of O on those Ga is unsure.", "r²SCAN": -0.37, "HSE06": -0.34, "PBEsol": -0.4}], "agreement": {"margin": 0.1, "all methods": {"on_each_member's_sign": {"agree": 4, "disagree": 0}, "on_each_pair's_order": {"agree": 4, "disagree": 0, "too_close_to_tell": 2}}, "HSE06 against r²SCAN": {"on_each_member's_sign": {"agree": 4, "disagree": 0}, "on_each_pair's_order": {"agree": 4, "disagree": 0, "too_close_to_tell": 2}, "mean_difference": 0.06, "mean_absolute_difference_as_percent_of_the_mean_size": 7.4, "mean_absolute_difference_in_changes_between_members_as_percent_of_their_mean_size": 3.9}, "PBEsol against r²SCAN": {"on_each_member's_sign": {"agree": 4, "disagree": 0}, "on_each_pair's_order": {"agree": 5, "disagree": 0, "too_close_to_tell": 1}, "mean_difference": -0.065, "mean_absolute_difference_as_percent_of_the_mean_size": 8.7, "mean_absolute_difference_in_changes_between_members_as_percent_of_their_mean_size": 7.3}}}]}